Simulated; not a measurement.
{"formula": "Cs5NbS4Br2", "space_group": "Amm2", "property": "relaxed structure and formation energy", "method": {"name": "r²SCAN+rVV10", "program": "dft"}, "notes": ["A learned potential took the relaxation's first steps, and DFT finished it. No distortion of lower symmetry was looked for, except any that an order of spins or orbitals brings, so the crystal may be unstable against one.", "The hull is built from a list of measured and predicted phases of these elements, in the same method. Most of those were relaxed by a learned potential and then loosely by DFT, which in a few left the potential's cell as it was.", "In our tests the cohesive energies of 22 transition metals missed by 0.4 eV per atom on average, and a compound carries its elements' errors in proportion.", "A label such as Cs1 counts that element's sites, in the structure's order.", "The formation energy is relative to bcc Cs, bcc Nb, orthorhombic S₈ and solid Br₂.", "Our list of phases has no other structure of this formula, so none was compared.", "The gap in r²SCAN+rVV10 is typically 20 to 30% too narrow, by our tests."], "structure": {"cell": {"a": 10.505, "b": 11.506, "c": 8.184}, "sites": [["Cs", "2a", 0, 0, 0], ["Cs", "8f", 0.2701, 0.1865, 0.457], ["Nb", "2b", 0.5, 0, 0.9358], ["S", "4c", 0.321, 0, 0.0954], ["S", "4e", 0.5, 0.1582, 0.768], ["Br", "4d", 0, 0.2267, 0.7125]], "relaxed_in": "r²SCAN+rVV10", "before_relaxation": {"source": "a calculated one from the Alexandria database", "space_group": "Amm2", "cell": {"a": 10.525, "b": 12.115, "c": 8.412}, "sites": [["Cs", "2a", 0, 0, 0], ["Cs", "8f", 0.2728, 0.1922, 0.4661], ["Nb", "2b", 0.5, 0, 0.9475], ["S", "4c", 0.3219, 0, 0.1071], ["S", "4e", 0.5, 0.1517, 0.7831], ["Br", "4d", 0, 0.2287, 0.7215]]}}, "values": {"formation_energy_eV_per_atom": -1.625, "energy_above_hull_meV_per_atom": 76, "cohesive_energy_eV_per_atom": 3.79, "band_gap_eV": 2.98, "gap_is_direct": false, "least_direct_gap_eV": 3.05, "density_g_per_cm3": 3.51, "volume_Å3_per_atom": 41.22, "magnetic_order": "none", "dimensions_of_bonding": 3, "is_polar": true, "nearest_neighbours_Å": {"Nb–S": 2.28, "Cs–S": 3.38, "Cs–Br": 3.51}, "neighbours": {"Cs1": "2 S at 3.46 Å and 4 Br (2 at 3.51 and 2 at 3.59 Å)", "Cs2": "4 S at 3.38 to 3.82 Å and 2 Br at 3.55 and 3.61 Å", "Nb": "4 S (2 at 2.28 and 2 at 2.29 Å) [NbS₄ tetrahedron]", "S1": "1 Nb at 2.29 Å and 5 Cs (1 at 3.46, 2 at 3.69 and 2 at 3.82 Å)", "S2": "1 Nb at 2.28 Å and 4 Cs (2 at 3.38 and 2 at 3.52 Å)", "Br": "6 Cs at 3.51 to 3.61 Å"}, "lowest_mixture_of_other_formulas": [{"formula": "Cs3NbS4", "space_group": "Pnma", "share_of_atoms": 0.667, "formation_energy_eV_per_atom": -1.522, "structure_is_from": "Alexandria"}, {"formula": "CsBr", "space_group": "Pm-3m", "share_of_atoms": 0.333, "formation_energy_eV_per_atom": -2.06, "structure_is_from": "the Materials Project"}], "energy_above_that_mixture_meV_per_atom": 76}, "notes_on_the_results": {"notes": ["No moments survive from a start with parallel spins.", "The band gap is indirect, from the zone-boundary point k = (0, 0.5, 0.5) to the zone-boundary point k = (0.5, 1, 0). The least direct gap lies at the zone-boundary point k = (0.5, 1, 0). Here k is in the reciprocal axes of the conventional cell."], "on_the_method": {"known_error": "On compounds with a large volume per atom in our tests, it missed measured formation enthalpies by 0.06 eV per atom and volumes by 1.7% on average. Its competing phases and elements may have used any of our builds. Put on one zero, their energies agreed within 0.13 meV per atom in nine of ten, but about one magnetic run in fifty ended in another state."}}, "run_times": {"relaxation_and_ground_state": ["The learned potential PET-MAD, first guess at the structure, which DFT may not use (12 atoms): 8 s on 4 vCPUs (AMD EPYC).", "r²SCAN+rVV10 single point (12 atoms, 24 k-points, spin-polarised): 36 s on 4 vCPUs (Intel Xeon).", "r²SCAN+rVV10 relaxation, 2 runs (12 atoms): 11 s (24 k-points, 6 steps) and 14 s (96 k-points, 2 steps) on 16 vCPUs (Intel Xeon).", "r²SCAN+rVV10 single point with band energies, 2 runs (12 atoms, 24 k-points): 7 s (bands at 46 k-points) and 7 s (bands at 39 k-points) on 16 vCPUs (AMD EPYC).", "r²SCAN+rVV10 single point with band energies (12 atoms, 24 k-points, bands at 7 k-points): 21 s on 4 vCPUs (Intel Xeon).", "Together these used 15 vCPU-minutes."]}}